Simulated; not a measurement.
{"formula": "Na4NiMn3S8", "space_group": "R-3m", "property": "orbital make-up of the electronic states", "method": {"name": "r²SCAN, with Löwdin's projections of the states", "program": "our DFT code", "known_error": "In our tests on 61 crystals, our DFT code and VASP agreed within 0.05 eV on a centre and 1 point on a share nine times in ten, but another choice of orbitals often changes a share by 10 to 60% of itself, and typically moves a centre by 0.1 eV, or by 0.3 for an early metal's d and 0.7 for a metal's p."}, "notes": ["Our DFT code projects the states on free atoms' orbitals, made orthogonal by Löwdin's method, and our own script averages over energy, so counts and shares are approximate.", "A shell's centre is the mean energy of the middle 80% of its filled states, over all its element's atoms, and its marks are the means around their 10% and 90% points. Its count includes its share of the bonds, so a formally empty shell has one too.", "Energies are from the Fermi level, and states are counted down to −12 eV, or −17 for S 3p. A shell may have gaps between its marks, so its centre is a mean and needn't be a level. Weight in a distant band can pull a mark far out, and the centre too.", "Densities of states are of both spins, and are converged to about 5%, except beside narrow peaks and in dips. Those at the Fermi level are averaged over about 0.1 eV, so beside a steep edge they take in its tail.", "The rest of the states lies in shells that aren't named, such as most elements' outer s, or in no orbital, as between the atoms. Most metals' empty p shells aren't projected on, so their neighbours' counts and shares take in part of that weight.", "The remaining notes are on the crystal's structure and ground state.", "Without a U, r²SCAN can turn an insulating sulfide or selenide with moments into a metal, as r²SCAN did GaV₄S₈ in our tests, though most such metals had no gap in HSE06 either.", "r²SCAN can give a metal moments that are too large, or that the real one lacks, and can choose the wrong order."], "structure": {"cell": {"a": 7.15, "c": 19.444}, "sites": [["Na", "3a", 0, 0, 0], ["Na", "9e", 0.5, 0, 0], ["Ni", "3b", 0, 0, 0.5], ["Mn", "9d", 0.5, 0, 0.5], ["S", "6c", 0, 0, 0.2377], ["S", "18h", 0.1648, 0.8352, 0.1012]], "relaxed_in": "r²SCAN", "starting_structure": "a calculated one from the Alexandria database"}, "values": {"filled_shells": {"Ni 3d": {"electrons_per_atom": 8.4, "centre_eV": -2.42, "lower_mark_eV": -4.5, "upper_mark_eV": -1.1}, "Mn 3d": {"electrons_per_atom": 5.2, "centre_eV": -3.67, "lower_mark_eV": -5.0, "upper_mark_eV": -1.8}, "S 3p": {"electrons_per_atom": 4.9, "centre_eV": -3.22, "lower_mark_eV": -5.1, "upper_mark_eV": -1.1}}, "states_at_the_fermi_level_per_eV_per_atom": 0.26, "mean_states_per_eV_per_atom_in_ranges_from_the_fermi_level": {"−1.5 to 0 eV": 0.36, "−0.3 to 0 eV": 0.37, "0 to 0.3 eV": 0.28, "0 to 1.5 eV": 0.27}, "shares_at_the_fermi_level_percent": {"S 3p": 59, "Mn 3d": 32, "Ni 3d": 2, "the rest": 7}, "states_at_the_fermi_level_per_eV_per_atom_of_its_element": {"Ni 3d": 0.1, "Mn 3d": 0.45, "S 3p": 0.31}}, "ground_state": {"method": "r²SCAN", "program": "our DFT code", "energy_above_hull_meV_per_atom": 25, "magnetic_order": "ferrimagnetic"}, "notes_on_the_results": {"notes": ["Within 1.5 eV of the Fermi level the density of states, per eV and atom and averaged over about 0.1 eV, is highest (0.63) at the lower end of that range. Within 1.5 eV of the Fermi level it is lowest (0.044) at +0.95 eV."]}, "run_times": {"this_property": ["Our DFT code, r²SCAN single point with density of states (16 atoms, 6×6×6 k-mesh, 11×11×11 k-mesh for the density of states, spin-polarised): 1.8 min on 16 vCPUs (Intel Xeon)."]}}